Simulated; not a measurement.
{"formula": "CuNi(C2H8N2)2(CN)4", "space_group": "P-1", "property": "a calculation that gave no result", "of": {"calculation": "magnetocrystalline anisotropy", "settings": {"functional": "r2SCAN", "self-consistent": false}}, "method": {"name": "magnetocrystalline anisotropy, for the crystal as relaxed in r²SCAN+rVV10", "program": "dft"}, "notes": ["The remaining notes are on the crystal's structure and ground state.", "Without a U, the gap in r²SCAN+rVV10 of a compound with moments on an open d shell can be several times too narrow.", "r²SCAN+rVV10 can choose the wrong magnetic order, or give one to a crystal that really has none."], "caution": "The crystal's structure or ground state is in some doubt; see the notes after the results.", "structure": {"cell": {"a": 6.367, "b": 6.923, "c": 7.831, "alpha": 105.86, "beta": 91.54, "gamma": 107.15}, "sites": [["Cu", "1a", 0, 0, 0], ["Ni", "1h", 0.5, 0.5, 0.5], ["C", "2i", 0.2265, 0.0621, 0.7009], ["C", "2i", 0.2971, 0.2752, 0.8415], ["C", "2i", 0.2824, 0.5773, 0.4033], ["C", "2i", 0.4032, 0.247, 0.3226], ["N", "2i", 0.1132, 0.2819, 0.951], ["N", "2i", 0.1621, 0.898, 0.7937], ["N", "2i", 0.1444, 0.6174, 0.3324], ["N", "2i", 0.3412, 0.0918, 0.2037], ["H", "2i", 0.0103, 0.6997, 0.1232], ["H", "2i", 0.0805, 0.0489, 0.617], ["H", "2i", 0.0751, 0.7555, 0.7061], ["H", "2i", 0.1594, 0.4041, 0.0662], ["H", "2i", 0.3025, 0.8807, 0.844], ["H", "2i", 0.3365, 0.4028, 0.7784], ["H", "2i", 0.357, 0.042, 0.6169], ["H", "2i", 0.4436, 0.2923, 0.9275]], "relaxed_in": "r²SCAN+rVV10", "starting_structure": "a measured one from the Crystallography Open Database"}, "ground_state": {"method": "r²SCAN+rVV10", "program": "dft", "energy_above_hull_meV_per_atom": 163, "magnetic_order": "ferromagnetic", "kind_of_order_is_decided_in_this_method": false}, "notes_on_the_results": {"notes": ["The anisotropy is not settled, since second variation couldn't be solved, and self-consistent runs alone aren't made for an order of so low a symmetry. The finest k-mesh has 36 points, with a smearing of 0.05 eV.", "The remaining notes are on the crystal's structure and ground state.", "Its volume ends 8% smaller than in the measured structure from which it began. The calculation leaves out thermal and zero-point expansion.", "The magnetic order is undecided, since the lowest states are too close to rank with confidence.", "The gap depends on the order: in r²SCAN+rVV10 and on the same k-points, another state, with opposed spins and no net moment, has a gap that is 0.06 eV wider."]}, "run_times": {"this_calculation": ["r²SCAN single point with force-theorem magnetic anisotropy, stopped by an error (34 atoms, 36 k-points, spin-polarised): 42 s on 16 vCPUs (AMD EPYC).", "r²SCAN single point (34 atoms, 36 k-points, spin-polarised): 21 s on 16 vCPUs (AMD EPYC).", "pymatgen, Ewald sums of magnetic dipoles: 1 s on 4 vCPUs (AMD EPYC).", "Together these used 17 vCPU-minutes."]}}